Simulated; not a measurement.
{"formula": "PaSiO4", "space_group": "I4_1/amd", "property": "effective masses", "method": {"name": "r²SCAN without spin–orbit coupling or phonons, as the bare bands' conductivity masses, averaged over each edge's carriers at 300 K", "program": "The DFT code and BoltzTraP2 26.3.1"}, "notes": ["A carrier's mass is the harmonic mean over directions.", "The distance to the next band is the least at one k-point, among the states within 0.1 eV of the edge.", "The masses are averaged over magnetic domains.", "The moments are held in their order, which a real crystal may have lost at 300 K. Another order, even of nearly the same energy, can halve or double a heavy mass.", "In reality an actinide's 5f bands are much changed by spin–orbit coupling and by correlation, which are left out, so the figures for any edge that is made of them are only a rough guide.", "The remaining notes are on the crystal's structure and ground state.", "Few compounds of Pa have been made, so a missing competing phase is likelier than usual.", "A partly filled 5f shell has several states in r²SCAN, and a calculation can end in one that is up to 0.1 eV per atom above the lowest, with another gap and another ranking of the magnetic orders.", "r²SCAN puts the filled 5f levels of protactinium too high and the empty ones too low, so the real gap may be much wider than r²SCAN's, as it was by 1.5 to 2 eV in our tests of three dioxides.", "r²SCAN can choose the wrong magnetic order, or give one to a crystal that really has none."], "caution": "Some of these results are doubtful; see the notes after them.", "values": {"electron_mass_mₑ": 11, "electron_masses_by_direction_mₑ": {"in the ab plane": 21, "along c": 6.0}, "electron_density_of_states_mass_mₑ": 9.7, "effective_density_of_conduction_states_at_300_K_per_cm3": 7.6e+20, "distance_to_the_next_conduction_band_of_its_spin_eV": 0.08, "hole_mass_mₑ": 17, "hole_masses_by_direction_mₑ": {"in the ab plane": 26, "along c": 9.6}, "hole_density_of_states_mass_mₑ": 13, "effective_density_of_valence_states_at_300_K_per_cm3": 1.2e+21, "distance_to_the_next_valence_band_of_its_spin_eV": 0.02}, "structure": {"origin_choice": 2, "cell": {"a": 7.05, "c": 6.314}, "sites": [["Pa", "4a", 0, 0.75, 0.125], ["Si", "4b", 0, 0.25, 0.375], ["O", "16h", 0, 0.0719, 0.2089]], "relaxed_in": "r²SCAN", "starting_structure": "a guess, made by putting other elements into another crystal's structure, and relaxing or resizing it with learned potentials"}, "ground_state": {"method": "r²SCAN", "program": "dft", "energy_above_hull_meV_per_atom": 13, "magnetic_order": "antiferromagnetic"}, "notes_on_the_results": {"notes": ["The gap of these bands, 0.52 eV, is well under HSE06's, 2.66, so their edges may be other states than the real ones, or have other shapes.", "The magnetic cell is twice as large as the crystal's primitive cell. That folds the bands, so the next band can be the same one, brought from another wavevector.", "The remaining notes are on the crystal's structure and ground state.", "The ground state's moments on protactinium are the spins alone, without the orbital moments that spin–orbit coupling brings. The real moments on protactinium, and their order, may be quite different, or they may vanish."], "on_the_method": {"known_error": "We have no test on magnets or on bands as narrow as its electrons' and holes', whose masses depend strongly on the functional, and whose real carriers often hop as small polarons."}}, "run_times": {"this_property": ["r²SCAN single point with band energies, 5 runs (24 atoms, 144 k-points, spin-polarised): from 69 s (bands at 64 k-points) to 2.4 min (bands at 320 k-points) on 16 vCPUs (Intel Xeon), summing to 9.2 min.", "BoltzTraP2, band interpolation and Boltzmann transport (24 atoms, 10 bands, 369 irreducible k-points): 6 s on 4 vCPUs (Intel Xeon).", "Together these used 2.5 vCPU-hours."]}}